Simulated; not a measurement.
{"formula": "Rb2KGaBi2", "space_group": "Ibam", "property": "electric field gradients and quadrupole couplings", "method": {"name": "r²SCAN+rVV10", "program": "dft", "known_error": "In our tests on 74 crystals, 83 quadrupole couplings of various elements lay typically 10% from the measured ones, and within 25% four times in five, though small ones can be far off."}, "notes": ["The gradients are for atoms at rest. Vzz is the tensor's principal value of largest size. A coupling is the size of eQVzz/h, for the isotope's tabulated quadrupole moment Q (Stone, IAEA, INDC(NDS)-0833, 2021, and for Bi arXiv:2503.19488). The gradients are calculated with harder PAW data than usual, which can change the gradients at elements other than Bi by about a tenth.", "Spin–orbit coupling is left out, which can move the gradients at and beside Bi. In our tests it moved some heavy elements' by next to nothing, and Bi's in Bi₂Se₃ by over half.", "The remaining notes are on the crystal's structure and ground state.", "The ground state's two gaps alone don't show whether spin–orbit coupling has inverted the bands.", "Without spin–orbit coupling, the gap in r²SCAN+rVV10 of a compound of Pb, Bi or Po can be far wider than the real one, as it is in PbTe and Bi₂Te₃.", "With spin–orbit coupling a gap in r²SCAN+rVV10 is usually too narrow, unless the bands are inverted, so it needn't be nearer the real one than the gap without."], "caution": "Some of these results are doubtful; see the notes after them.", "values": {"sites": {"Rb": {"Vzz_1e21_V_per_m2": -4.68, "asymmetry": 0.32, "isotope": "87Rb", "quadrupole_coupling_size_MHz": 15.1, "highest_NQR_line_MHz": 7.68}, "K": {"Vzz_1e21_V_per_m2": 2.24, "asymmetry": 0.82, "isotope": "39K", "quadrupole_coupling_size_MHz": 3.27, "highest_NQR_line_MHz": 1.81}, "Ga": {"Vzz_1e21_V_per_m2": 0.4, "asymmetry": 0.12, "isotope": "69Ga", "quadrupole_coupling_size_MHz": 1.67, "highest_NQR_line_MHz": 0.839}, "Bi": {"Vzz_1e21_V_per_m2": -60.9, "asymmetry": 0.3, "Vzz_axis": "at 89° to its shortest bond (to Ga)", "isotope": "209Bi", "quadrupole_coupling_size_MHz": 621, "highest_NQR_line_MHz": 103}}}, "structure": {"cell": {"a": 8.327, "b": 15.658, "c": 7.484}, "sites": [["Rb", "8j", 0.2203, 0.3308, 0], ["K", "4a", 0, 0, 0.25], ["Ga", "4b", 0.5, 0, 0.25], ["Bi", "8j", 0.1879, 0.593, 0]], "relaxed_in": "r²SCAN+rVV10", "starting_structure": "a calculated one from the Alexandria database"}, "ground_state": {"method": "r²SCAN+rVV10", "program": "dft", "energy_above_hull_meV_per_atom": 15, "magnetic_order": "none"}, "notes_on_the_results": {"notes": ["By Löwdin's projections, Bi's p orbital along the axis of Vzz holds 1.65 electrons, and the two across it 1.23 each on average. These counts move charge from anions to cations, so they compare only between sites with like neighbours, and to about 0.03 electron. In our tests such counts followed large changes of a gradient, but not always those of about 10%.", "Where the asymmetry is near 1, Vzz's sign and axis say little."]}, "run_times": {"this_property": ["r²SCAN+rVV10 single point with electric field gradients (12 atoms, 75 k-points, 800 eV cutoff): 84 s on 16 vCPUs (Intel Xeon).", "r²SCAN+rVV10 single point (12 atoms, 75 k-points): 51 s on 4 vCPUs (Intel Xeon).", "Together these used 26 vCPU-minutes."]}}